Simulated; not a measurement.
{"formula": "ZrTi2S", "space_group": "Pnma", "property": "orbital make-up of the electronic states", "method": {"name": "r²SCAN, with Löwdin's projections of the states", "program": "our DFT code", "known_error": "In our tests on 61 crystals, our DFT code and VASP agreed within 0.05 eV on a centre and 1 point on a share nine times in ten, but another choice of orbitals often changes a share by 10 to 60% of itself, and typically moves a centre by 0.1 eV, or by 0.3 for an early metal's d and 0.7 for a metal's p."}, "notes": ["Our DFT code projects the states on free atoms' orbitals, made orthogonal by Löwdin's method, and our own script averages over energy, so counts and shares are approximate.", "A shell's centre is the mean energy of the middle 80% of its filled states, over all its element's atoms, and its marks are the means around their 10% and 90% points. Its count includes its share of the bonds, so a formally empty shell has one too.", "Energies are from the Fermi level, and states are counted down to −17 eV. A shell may have gaps between its marks, so its centre is a mean and needn't be a level. Weight in a distant band can pull a mark far out, and the centre too.", "Densities of states are of both spins, and are converged to about 5%, except beside narrow peaks and in dips. Those at the Fermi level are averaged over about 0.1 eV, so beside a steep edge they take in its tail.", "The rest of the states lies in shells that aren't named, such as most elements' outer s, or in no orbital, as between the atoms. Most metals' empty p shells aren't projected on, so their neighbours' counts and shares take in part of that weight."], "caution": "The crystal's structure or ground state is in some doubt; see the notes after the results.", "values": {"filled_shells": {"Zr 4d": {"electrons_per_atom": 3.3, "centre_eV": -1.88, "lower_mark_eV": -6.1, "upper_mark_eV": -0.5}, "Ti 3d": {"electrons_per_atom": 3.0, "centre_eV": -1.51, "lower_mark_eV": -5.2, "upper_mark_eV": -0.4}, "S 3p": {"electrons_per_atom": 4.5, "centre_eV": -6.32, "lower_mark_eV": -7.2, "upper_mark_eV": -5.0}}, "states_at_the_fermi_level_per_eV_per_atom": 0.52, "mean_states_per_eV_per_atom_in_ranges_from_the_fermi_level": {"−1.5 to 0 eV": 0.94, "−0.3 to 0 eV": 0.64, "0 to 0.3 eV": 0.66, "0 to 1.5 eV": 0.81}, "shares_at_the_fermi_level_percent": {"Ti 3d": 65, "Zr 4d": 24, "S 3p": 2, "the rest": 10}, "states_at_the_fermi_level_per_eV_per_atom_of_its_element": {"Zr 4d": 0.49, "Ti 3d": 0.68, "S 3p": 0.031}}, "structure": {"cell": {"a": 6.543, "b": 7.675, "c": 5.222}, "sites": [["Zr", "4c", 0.021, 0.25, 0.1145], ["Ti", "8d", 0.1843, 0.047, 0.6254], ["S", "4c", 0.3886, 0.25, 0.9005]], "relaxed_in": "r²SCAN", "starting_structure": "a calculated one from the Open Quantum Materials Database"}, "ground_state": {"method": "r²SCAN", "program": "our DFT code", "energy_above_hull_meV_per_atom": 24, "magnetic_order": "none"}, "notes_on_the_results": {"notes": ["Within 1.5 eV of the Fermi level the density of states, per eV and atom and averaged over about 0.1 eV, is highest (1.33) at −1.20 eV. It stays above half of that from −2.28 to −0.18 eV, which reaches beyond those 1.5 eV. Within 1.5 eV of the Fermi level it is lowest (0.52) at the Fermi level.", "The remaining notes are on the crystal's structure and ground state.", "The crystal lies 24 meV per atom above another structure of this formula, one from Alexandria in space group Cmcm."]}, "run_times": {"this_property": ["Our DFT code, r²SCAN single point with density of states (16 atoms, 210 k-points, 1,170-point k-mesh for the density of states): 35 s on 16 vCPUs (Intel Xeon)."]}}